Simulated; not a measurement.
{"formula": "InCl3", "space_group": "C2/m", "property": "relaxed structure and formation energy", "method": {"name": "r²SCAN+rVV10", "program": "dft", "known_error": "On layered crystals in our tests, it missed measured formation enthalpies by 0.08 eV per atom and volumes by 1.9% on average. Its competing phases and elements may have used one too. Put on one zero, their energies agreed within 0.13 meV per atom in nine of ten, but about one magnetic run in fifty ended in another state."}, "notes": ["A learned potential took the relaxation's first steps, and DFT finished it. No distortion of lower symmetry was looked for, except any that an order of spins or orbitals brings, so the crystal may be unstable against one.", "The hull is built from a list of measured and predicted phases of these elements, in the same method. Most of those were relaxed by a learned potential and then loosely by DFT, which in a few left the potential's cell as it was.", "A label such as Cl1 counts that element's sites, in the structure's order.", "The formation energy is relative to fcc In and Cl₂ molecules.", "The gap of a halide in r²SCAN+rVV10 is typically 25 to 35% too narrow, by our tests."], "values": {"formation_energy_eV_per_atom": -1.461, "energy_above_hull_meV_per_atom": 0, "cohesive_energy_eV_per_atom": 3.11, "band_gap_eV": 4.09, "gap_is_direct": false, "least_direct_gap_eV": 4.16, "density_g_per_cm3": 3.49, "volume_Å3_per_atom": 26.3, "magnetic_order": "none", "dimensions_of_bonding": 2, "is_polar": false, "nearest_neighbours_Å": {"In–Cl": 2.53}, "neighbours": {"In": "6 Cl at 2.53 Å [InCl₆ octahedron, angles 86 to 93°]", "Cl1": "2 In at 2.53 Å (94° apart)", "Cl2": "2 In at 2.53 Å (94° apart)"}, "shortest_distances_of_other_pairs_Å": {"In–In": 3.69}, "lowest_mixture_of_other_formulas": [{"formula": "In3Cl7", "space_group": "Pna2_1", "share_of_atoms": 0.833, "formation_energy_eV_per_atom": -1.288, "structure_is_by_analogy": true}, {"formula": "Cl2", "space_group": "Cmce", "share_of_atoms": 0.167, "formation_energy_eV_per_atom": -0.207, "structure_is_from": "the Materials Project"}], "energy_above_that_mixture_meV_per_atom": -354}, "measured": ["Measured: cohesive energy 2.92 eV per atom (heats of formation).", "Measured: density 3.46 g/cm³ (298 K).", "Measured: density 3.45 g/cm³.", "Measured: density 3.45 g/cm³ (monoclinic, 293 K).", "Measured: formation enthalpy -128.4 kcal/mol (298 K).", "Measured: formation enthalpy -537 kJ/mol (298 K).", "Measured: formation enthalpy -128.4 kcal/mol, or -1.392 eV/atom (298 K)."], "structure": {"cell": {"a": 6.413, "b": 11.092, "c": 6.277, "beta": 109.52}, "sites": [["In", "4g", 0, 0.1664, 0], ["Cl", "4i", 0.2269, 0, 0.2457], ["Cl", "8j", 0.2458, 0.1751, 0.758]], "relaxed_in": "r²SCAN+rVV10", "before_relaxation": {"source": "a calculated one from the Materials Cloud three-dimensional crystals database, as copied in the data set Massive Atomic Diversity", "space_group": "C2/m", "cell": {"a": 6.454, "b": 11.174, "c": 6.597, "beta": 108.52}, "sites": [["In", "4g", 0, 0.1666, 0], ["Cl", "4i", 0.2167, 0, 0.2319], ["Cl", "8j", 0.2466, 0.1786, 0.7694]]}}, "notes_on_the_results": {"notes": ["Through its 6 Cl, In shares edges with 3 In.", "The strongest bonds, judged by their lengths, form layers, and the shortest contact between those is Cl–Cl at 3.66 Å.", "Learned potentials relaxed some other structures of this formula and put them higher, and DFT didn't calculate them. The nearest are in space groups P-1 and P2_1/c, and are estimated to lie about 110 and 140 meV per atom higher.", "The relaxed crystal is itself among the listed phases, one built by analogy with a form of TlCl₃.", "No moments survive from a start with parallel spins.", "The band gap is indirect, from the zone-boundary point k = (0, 1, 0) to Γ. The least direct gap lies at Γ. Here k is in the reciprocal axes of the conventional cell."]}, "run_times": {"relaxation_and_ground_state": ["r²SCAN+rVV10 single point (8 atoms, 36 k-points, spin-polarised): 13 s on 4 vCPUs (AMD EPYC).", "r²SCAN+rVV10 relaxation (8 atoms, 36 k-points, 7 steps): 14 s on 4 vCPUs (AMD EPYC).", "r²SCAN+rVV10 relaxation (8 atoms, 192 k-points, 2 steps): 8 s on 16 vCPUs (AMD EPYC).", "r²SCAN+rVV10 single point with band energies (8 atoms, 40 k-points, bands at 118 k-points): 6 s on 16 vCPUs (AMD EPYC).", "r²SCAN+rVV10 single point with band energies (8 atoms, 40 k-points, bands at 20 k-points): 7 s on 4 vCPUs (AMD EPYC).", "Together these used 6.0 vCPU-minutes."]}}